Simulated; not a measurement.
{"formula": "LuNbO4", "space_group": "C2/c", "property": "Seebeck coefficient against doping and temperature", "of": {"carriers": "holes"}, "method": {"name": "Boltzmann equation at a constant relaxation time, on HSE06's bands with spin–orbit coupling, as our own script fitted them to its levels and r²SCAN's", "program": "The DFT code and BoltzTraP2 26.3.1", "known_error": "In our only tests with gaps over 1 eV in r²SCAN, on three oxides and TiCoSb, whose gaps reach 2.2 eV, it fell short of all 14 measured coefficients, typically by a third."}, "notes": ["BoltzTraP2 interpolated the bands from 371 k-points that symmetry leaves distinct, and misses further points near the edges by about 2 meV.", "Each mass is that of one parabolic band with as many holes and the same conductivity or Seebeck coefficient.", "The values without an axis are for grains of all orientations side by side. In so low a symmetry the axes are the conductivity's principal ones, which are found anew at each doping and temperature.", "While one sign of carrier conducts, the coefficient depends on how the relaxation time changes with energy, and not on its length. The second set of values has scattering in proportion to the density of states, which in doped crystals missed measurements by more, nearly always falling short, and sometimes had the wrong sign.", "Doping only moves the Fermi level in the static crystal's bands, which is crude at 10²¹ per cm³. Phonon drag and polarons are left out, and whether the crystal can be so doped or so heated isn't calculated.", "The remaining notes are on the crystal's structure and ground state.", "In a wide-gap oxide of Ti, V, Nb, Ta, Mo or W, the gap in r²SCAN is typically 0 to 15% below the measured edge of absorption, by our tests."], "values": {"net_doping_per_cm3": [1e+18, 1e+19, 1e+20, 1e+21], "seebeck_coefficient_microvolt_per_K": {"300 K": [624, 427, 236, 96], "600 K": [742, 544, 348, 177], "900 K": [812, 614, 416, 230]}, "seebeck_coefficient_with_scattering_by_density_of_states_microvolt_per_K": {"300 K": [560, 362, 174, 34], "600 K": [656, 458, 263, 90], "900 K": [721, 523, 326, 141]}, "seebeck_coefficient_by_axis_microvolt_per_K": {"best conducting": {"300 K": [613, 415, 223, 84], "600 K": [719, 521, 326, 156], "900 K": [788, 590, 393, 210]}, "second": {"300 K": [644, 447, 257, 105], "600 K": [756, 558, 361, 179], "900 K": [816, 618, 420, 228]}, "third": {"300 K": [637, 439, 249, 124], "600 K": [797, 600, 405, 238], "900 K": [870, 672, 475, 284]}}, "conductivity_over_relaxation_time_1e18_per_ohm_m_s": {"300 K": [0.013, 0.13, 1.2, 10], "600 K": [0.01, 0.1, 1.0, 9.0], "900 K": [0.0082, 0.082, 0.81, 7.5]}, "conductivity_over_relaxation_time_by_axis_1e18_per_ohm_m_s": {"best conducting": {"300 K": [0.023, 0.23, 2.2, 16], "600 K": [0.016, 0.16, 1.6, 13], "900 K": [0.012, 0.12, 1.1, 10]}, "second": {"300 K": [0.011, 0.11, 1.1, 11], "600 K": [0.011, 0.11, 1.1, 10], "900 K": [0.0089, 0.089, 0.89, 8.3]}, "third": {"300 K": [0.0037, 0.037, 0.36, 3.4], "600 K": [0.0038, 0.038, 0.38, 4.0], "900 K": [0.004, 0.04, 0.4, 4.1]}}, "fermi_level_below_the_valence_band_top_eV": {"300 K": [-0.12, -0.06, 0.0, 0.11], "600 K": [-0.31, -0.19, -0.07, 0.07], "900 K": [-0.54, -0.36, -0.18, 0.02]}, "conductivity_mass_in_electron_masses": {"300 K": [2.2, 2.2, 2.3, 2.7], "600 K": [2.7, 2.7, 2.8, 3.1], "900 K": [3.4, 3.4, 3.5, 3.8]}, "seebeck_mass_in_electron_masses": {"300 K": [2.8, 2.8, 2.8, 3.4], "600 K": [3.4, 3.4, 3.5, 3.9], "900 K": [3.9, 3.9, 3.9, 4.1]}, "highest_power_factor_over_relaxation_time_1e10_W_per_m_K2_s": {"300 K": 9.6, "600 K": 28, "900 K": 40}, "doping_at_that_power_factor_per_cm3": {"300 K": 1e+21, "600 K": 1e+21, "900 K": 1e+21}, "seebeck_coefficient_at_that_power_factor_microvolt_per_K": {"300 K": 96, "600 K": 177, "900 K": 230}, "with_a_coefficient_of_at_least_100_microvolt_per_K": {"highest_power_factor_over_relaxation_time_1e10_W_per_m_K2_s": {"300 K": 9.5}, "doping_at_that_power_factor_per_cm3": {"300 K": 9e+20}, "seebeck_coefficient_at_that_power_factor_microvolt_per_K": {"300 K": 101}}, "gap_of_these_bands_eV": 5.23}, "structure": {"cell": {"a": 7.015, "b": 10.833, "c": 5.054, "beta": 132.18}, "sites": [["Lu", "4e", 0, 0.1282, 0.25], ["Nb", "4e", 0, 0.6098, 0.25], ["O", "8f", 0.1652, 0.2881, 0.6631], ["O", "8f", 0.2498, 0.0324, 0.7931]], "relaxed_in": "r²SCAN", "starting_structure": "a calculated one from the Materials Project"}, "ground_state": {"method": "r²SCAN", "program": "dft", "energy_above_hull_meV_per_atom": 0, "magnetic_order": "none"}, "notes_on_the_results": {"notes": ["The bands are r²SCAN's, corrected by a fit to HSE06's own levels at 56 k-points. Near the edges the fit misses a point that is left out of it by about 17 meV, on average.", "The bands have a gap of 5.23 eV, against a gap of 4.07 eV in r²SCAN with spin–orbit coupling.", "Within 0.3 eV of their top, the valence bands have maxima at Γ (one valley), at the zone-boundary point k = (0, 1, 0) (one valley, 0.14 eV lower), at a point near k = (0.31, 1, −0.33) (2 valleys, 0.17 eV lower) and at a point near k = (0, 0.36, 0) (2 valleys, 0.30 eV lower). Here k is in the reciprocal axes of the conventional cell. Near the valence band's top the fit misses one of HSE06's own levels by 57 meV, so a valley there may be only the fit's, and the holes' masses and coefficients may be well off. Valleys with a barrier of under 15 meV between them count as one.", "The highest power factor is sought among the dopings of 10¹⁷ to 10²¹ per cm³ that give the coefficient the carriers' own sign, and leave the Fermi level within 0.5 eV of the gap. At 300, 600 and 900 K it is still rising at one of those limits. At 300 K its coefficient is under 100 μV/K in size, so the carriers' own conduction of heat would leave a poor thermoelectric."]}, "run_times": {"this_property": ["r²SCAN+SOC single point with band energies, 6 runs (12 atoms, 75 k-points): from 17 s (bands at 14 k-points) to 52 s (bands at 97 k-points) on 16 vCPUs (AMD EPYC), summing to 4.0 min.", "Gaussian-process model of a hybrid's correction to the bands, 4 runs: 2 to 4 s each on 4 vCPUs (AMD EPYC), summing to 12 s.", "HSE06+SOC single point with band energies, 3 runs (12 atoms, 36 k-points, light settings): from 4.0 min (bands at 12 k-points) to 16 min (bands at 18 k-points) on 16 vCPUs, summing to 25 min.", "BoltzTraP2, band interpolation and Boltzmann transport (12 atoms, 10 bands, 371 irreducible k-points): 10 s on 4 vCPUs (AMD EPYC).", "BoltzTraP2, band interpolation and search for valleys (12 atoms, 10 bands, 371 irreducible k-points): 6 s on 4 vCPUs (AMD EPYC).", "Together these used 7.7 vCPU-hours."]}}